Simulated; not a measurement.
{"formula": "LiTl2US4", "space_group": "P2/m", "property": "effective masses", "method": {"name": "r²SCAN without spin–orbit coupling or phonons, as the bare bands' conductivity masses, averaged over each edge's carriers at 300 K", "program": "The DFT code and BoltzTraP2 26.3.1"}, "notes": ["A carrier's mass is the harmonic mean over directions.", "The distance to the next band is the least at one k-point, among the states within 0.1 eV of the edge.", "The moments are held in their order, which a real crystal may have lost at 300 K. Another order, even of nearly the same energy, can halve or double a heavy mass.", "In reality an actinide's 5f bands are much changed by spin–orbit coupling and by correlation, which are left out, so the figures for any edge that is made of them are only a rough guide.", "The remaining notes are on the crystal's structure and ground state.", "A partly filled 5f shell has several states in r²SCAN, and a calculation can end in one that is up to 0.1 eV per atom above the lowest, with another gap and another ranking of the magnetic orders.", "The ground state's moments on uranium are the spins alone, without the orbital moments that spin–orbit coupling brings. The real moments on uranium, and their order, may be quite different, or they may vanish.", "r²SCAN puts the filled 5f levels of uranium too high and the empty ones too low, so the real gap may be much wider than r²SCAN's.", "The ground state's two gaps alone don't show whether spin–orbit coupling has inverted the bands.", "With spin–orbit coupling a gap in r²SCAN is usually too narrow, unless the bands are inverted, so it needn't be nearer the real one than the gap without.", "r²SCAN can choose the wrong magnetic order, or give one to a crystal that really has none."], "caution": "Some of these results are doubtful; see the notes after them.", "structure": {"cell": {"a": 6.578, "b": 4.062, "c": 7.754, "beta": 106.65}, "sites": [["Li", "1a", 0, 0, 0], ["Tl", "1f", 0, 0.5, 0.5], ["Tl", "1g", 0.5, 0, 0.5], ["U", "1e", 0.5, 0.5, 0], ["S", "2m", 0.273, 0, 0.8084], ["S", "2n", 0.2539, 0.5, 0.1967]], "relaxed_in": "r²SCAN", "starting_structure": "a calculated one from the Alexandria database"}, "values": {"electron_mass_mₑ": 7.9, "electron_masses_by_direction_mₑ": {"at 6° from a": 6.3, "at 6° from the normal to the ab plane": 8.8, "along b": 9.3}, "electron_density_of_states_mass_mₑ": 7.1, "effective_density_of_conduction_states_at_300_K_per_cm3": 4.8e+20, "distance_to_the_next_conduction_band_of_its_spin_eV": 0.0, "hole_mass_mₑ": 5.6, "hole_masses_by_direction_mₑ": {"at 7° from the normal to the ab plane": 2.4, "along b": 14, "at 7° from a": 28}, "hole_density_of_states_mass_mₑ": 5.1, "effective_density_of_valence_states_at_300_K_per_cm3": 2.9e+20, "distance_to_the_next_valence_band_of_its_spin_eV": 0.03}, "ground_state": {"method": "r²SCAN", "program": "dft", "energy_above_hull_meV_per_atom": 16, "magnetic_order": "antiferromagnetic"}, "notes_on_the_results": {"notes": ["The gap of these bands, 0.93 eV, is well under HSE06's, 1.65, so their edges may be other states than the real ones, or have other shapes.", "The magnetic cell is twice as large as the crystal's primitive cell. That folds the bands, so the next band can be the same one, brought from another wavevector."], "on_the_method": {"known_error": "We have no test on magnets or on bands as narrow as its electrons' and holes', whose masses depend strongly on the functional, and whose real carriers often hop as small polarons."}}, "run_times": {"this_property": ["r²SCAN single point with band energies, 6 runs (16 atoms, 120 k-points, spin-polarised): from 16 s (bands at 1 k-point) to 85 s (bands at 320 k-points) on 16 vCPUs (Intel Xeon), summing to 5.2 min.", "BoltzTraP2, band interpolation and Boltzmann transport (16 atoms, 10 bands, 505 irreducible k-points): 5 s on 4 vCPUs (AMD EPYC).", "Together these used 83 vCPU-minutes."]}}